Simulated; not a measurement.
{"film": "amorphous In–Ga–Zn oxide (In:Ga:Zn = 2:1:2)", "defect": "an oxygen vacancy", "series": "Oxygen vacancies in amorphous In–Ga–Zn oxide (In:Ga:Zn = 2:1:2), from site to site", "method": "Plane-wave PAW DFT in our DFT code, at the one k-point (¼, ¼, ¼) and at the film's own fixed lattice. r²SCAN found the structures, with the middle of a smooth cutoff at 330 eV in the searches and then at 540 eV. HSE06, DD-PBE0 and HISS are single points at those structures, at 510 eV. DD-PBE0 has 1/ε∞ = 0.265 of exact exchange, by the film's calculated ε∞, and HISS is a double range-separated hybrid. An even number of electrons was relaxed without spin, and then tested for a lower magnetic state in r²SCAN, but in the hybrids only at saddles with a narrow gap. \"HSE06, relaxed\" is no single point, but has each structure converged again in HSE06. At each charge DFT relaxed starting structures about the site, and for a full shell that stayed there a learned potential proposed more. The lowest form at the site was taken, which needn't be the lowest in the cell. Where hops were searched, it then settled, step by step, into any lower minimum that it reaches with its electrons kept, either over less than 0.2 eV or, if that minimum is no hop away, by a way no higher than its lowest hop. Values are for the settled form unless they say otherwise. A vacancy lies at that O site of the perfect film which is left over when all O are matched to those by the least movement, so it can move while trapped electrons stay on some of the same metals. An ionised one often settles at another site, and its main level then includes that move. Annealing, which wasn't done, would let an ionised one find lower sites and the glass close up further about it, and so raise its levels. A formation energy has the Fermi level at the conduction edge, counts O from ½O₂ and H from ½H₂ at rest, and has Kumagai and Oba's correction for a charge's images. A level (q/q′) is the Fermi level at which those charges tie. Levels are counted from the same method's conduction edge in the perfect cell, with its atoms at rest, so a negative one is in the gap and a positive one in the band. That edge is at Γ, from a 2×2×2 mesh. Electrons that spread over more than a quarter of the atoms are the band's, and give no value. Atoms' shares and charges, lengths and harmonic wavenumbers are r²SCAN's. A free energy adds the ideal gas and three modes for each atom that comes or goes, and no other change in the film's vibrations or edges. To see whether the glass itself had relaxed, each full shell's form was undone, with any missing O put back in the best of up to 25 holes. A form one hop away wasn't, and may include such a gain. It's the end of one of the lowest few hops, and others may end lower. In, Ga and Zn count as bonded to O within 2.65, 2.35 and 2.5 Å, and to H within 2.45, 2.2 and 2.25. A bond to O is broken or made if it passes that by 0.15 Å on both sides. Coordinates are in Å from the O, the vacant site, the H or the middle of two H.", "film's_making": "The film is modelled by 7 cubic, periodic and stoichiometric cells of 161 atoms, with no surface and no hydrogen of their own. A learned potential cooled each from a melt, at 10 K/ps from 1,900 to 700 K, at no pressure. 1 more of this film's cells was dropped for beginning to crystallise. r²SCAN relaxed the cells to zero pressure, though a cube keeps a shear stress of about 1 GPa, and aged them: it put a vacancy (neutral, and +2) or a proton at each O, or a hydride beside each metal atom, relaxed, undid that and relaxed again, and kept any form that was over 0.04 eV lower with no O–O or metal–metal bond. A wider search can still find lower ones. A sputtered or ALD film isn't made so, and its structure may differ.", "known_errors": "At 34 sites r²SCAN's search was repeated with twice the effort and another seed. Of their 60 forms, 49 kept their energy within 0.05 eV. Seven came out lower, by up to 0.4 eV (about 30% of r²SCAN's gap), and four higher, by up to 0.75. Forms in five compositions were relaxed again in cells eight times as large, in r²SCAN at the lower cutoff and with no new search. Some bare vacancies then gave their electrons to the band, and fell by 0.4 to 1.5 eV (30% of r²SCAN's gap or more), so the small cell can hold forms that a film wouldn't. They were all three neutral ones whose filled level lay within 0.3 eV of the conduction edge, three of 13 from there to 0.7, and seven of nine at +1 within 0.6, but none of 13 deeper forms. With electrons kept at the defect, 39 levels moved by 0.05 eV (root mean square; 4% of that gap), and 81 formation energies by 0.06, but 20 others, in which more than five atoms move over 0.5 Å, by 0.18 (15%). At the same structures, 16 r²SCAN levels differed in VASP by 0.04 eV, and 40 formation energies by 0.07 (root mean squares; 3 and 5% of the gap). From each method's conduction edge, 29 levels lay on average 0.57 eV higher in r²SCAN than in the RPA with G₀W₀'s edge, and 0.40 higher in HSE06 (19 and 14% of G₀W₀'s gap). DD-PBE0's and HISS's differed from the RPA's by 2 and 5% of it (root mean squares), though their gaps are 17% wider. Where the ionised vacancy barely stays at its site, how far it settles depends on the search. ", "lab_check": "We found no measured thermodynamic level or formation energy of this defect in an amorphous film, so those and their trends with composition are unchecked. In crystalline ZnO, each method makes the vacancy deep, with no stable +1 charge, as is observed. Its filled level's depth there was 32% (1.0 eV) less than its absorption peak's energy in HSE06, which misses our bar of 0.8 eV, and 9 to 11% less in DD-PBE0 and HISS. With no bar set, 53 neutral vacancies' filled levels in amorphous InGaZnO₄ were compared with the mean optical depths of states in two sorts of transistor, which were put down to vacancies only by comparison with DFT. On average HSE06's were 17 and 31% too shallow, DD-PBE0's 36 and 13% too deep, and HISS's within 15%. HSE06's gap of amorphous InGaZnO₄ is 21% under measured ones, and DD-PBE0's and HISS's are 8 to 9% over.", "cell": {"atoms": "In28 Ga14 Zn28 O91", "side_Å": 12.82, "film's_density_g/cm³": 6.03}, "site": "cell 6, site 137 (In2Ga2), an O that was chosen at random, apart from its cell's others", "that_O_in_the_perfect_film": {"its_metals_(and_how_many_O_each_has)": "Ga at 1.98 Å (5 O), Ga at 2.05 Å (5 O), In at 2.15 Å (5 O), In at 2.33 Å (6 O)", "Bader_charge_e": -1.33, "electron's_potential_energy_over_the_mean_at_O_eV": -0.21, "atoms_within_3.5_Å_xyz": "O 0.00 0.00 0.00; Ga -1.47 -1.33 -0.06; Ga -0.23 0.28 2.02; In 2.09 -0.47 0.18; In -1.26 1.87 -0.59; O -1.42 -1.18 1.85; O -1.25 -1.18 -2.06; O -1.08 1.93 1.59; O -2.73 0.21 -0.32; O 1.64 0.39 2.21; Zn 0.56 -0.70 -2.69; O 2.08 -1.23 -1.75; O 0.35 3.20 -0.79; O 3.28 1.23 -0.11"}, "cell's_gap_eV": {"r²SCAN": 1.3, "HSE06": 2.38, "DD-PBE0": 3.22, "HISS": 3.32, "HSE06, relaxed": 2.44}, "calculated_static_permittivity_in_the_correction": 13.2, "charges": [{"charge": "+2", "starting_structures": "27, of which 6 went to another place or bonding", "has_settled_at_another_O_site": {"its_metals_(and_how_many_O_each_has)": "Ga at 1.88 Å (5 O), Zn at 2.09 Å (5 O), Zn at 2.11 Å (5 O), In at 2.25 Å (5 O)", "Bader_charge_e": -1.32, "electron's_potential_energy_over_the_mean_at_O_eV": 0.14}, "from_the_chosen_site_Å": 2.78, "film's_change": {"furthest_move": "O by 2.27 Å", "move_over_0.5_Å": "6 O, 1 Ga and 1 Zn", "bonds_broken": "1 Ga–O and 3 Zn–O", "bonds_made": "1 In–O, 1 Ga–O and 2 Zn–O"}, "atoms_within_3.5_Å_xyz": "Ga -2.03 -0.19 -0.34; O -1.16 -0.06 -1.94; Zn 0.09 -0.64 2.27; O -1.77 -0.40 1.54; In 0.77 -0.86 -2.31; O 0.71 -2.38 -0.94; Zn 2.16 1.77 -0.03; O 1.56 -1.68 1.85; O 1.81 0.94 -2.19; O 0.56 2.88 -0.66; In 2.49 -1.89 0.09; Zn -1.32 2.91 -0.17; O -2.78 1.52 -0.56; O 3.22 0.05 -0.03; O -0.05 1.03 3.27", "formation_energy_eV": {"r²SCAN": 2.73, "HSE06": 2.99, "DD-PBE0": 3.75, "HISS": 4.08, "HSE06, relaxed": 3.06}, "of_which_the_images'_correction_in_r²SCAN_eV": 0.35, "a_lower_form_one_hop_away": {"hop": "the vacancy moves", "barrier_in_r²SCAN_eV": 0.45, "formation_energy_eV": {"r²SCAN": 2.19, "HSE06": 2.47, "DD-PBE0": 3.23, "HISS": 3.6}}, "formation_energy_at_the_chosen_site,_before_it_settles_eV": {"r²SCAN": 2.77, "HSE06": 3.1, "DD-PBE0": 3.85, "HISS": 4.16, "HSE06, relaxed": 3.16}}, {"charge": "+1", "starting_structures": "4, of which 4 gave electrons to the conduction band", "no_form": "r²SCAN found none here, and the hybrids weren't tried."}, {"charge": "0", "starting_structures": "39, of which 13 gave electrons to the conduction band", "trapped_electrons": {"of_the_highest_filled_level": "In with 4 O has 20% (and gains 0.67 e), Ga with 4 O has 4% (and gains 0.14 e)", "closest_of_those_metals": "In–Ga at 3.51 Å, against 3.67 in the perfect film"}, "film's_change": {"furthest_move": "O by 0.30 Å"}, "atoms_within_3.5_Å_xyz": "In 1.85 -0.43 0.10; Ga -1.51 -1.47 -0.02; Ga -0.19 0.31 2.18; O -1.14 -1.23 1.77; In -1.34 1.96 -0.60; O -1.11 -1.17 -1.90; O -1.03 1.87 1.55; O -2.66 0.17 -0.26; O 1.64 0.45 2.32; Zn 0.65 -0.69 -2.72; O 2.25 -1.12 -1.87; O 0.32 3.22 -0.79; O 3.23 1.21 -0.04; O -1.64 1.52 -2.69", "trapped_electrons'_Kohn–Sham_level_eV": {"r²SCAN": -0.13, "HSE06": -0.5, "DD-PBE0": -1.19, "HISS": -0.77, "HSE06, relaxed": -0.76}, "formation_energy_eV": {"r²SCAN": 4.04, "HSE06": 3.9, "DD-PBE0": 3.97, "HISS": 4.46, "HSE06, relaxed": 3.88}}], "level_(+2/0)_from_the_conduction_edge_eV": {"r²SCAN": 0.66, "HSE06": 0.45, "DD-PBE0": 0.11, "HISS": 0.19, "HSE06, relaxed": 0.41}, "that_level_with_the_lower_forms_one_hop_away_eV": {"r²SCAN": 0.93, "HSE06": 0.71, "DD-PBE0": 0.37, "HISS": 0.43}, "stable_charge_at_the_conduction_edge,_before_any_hop": {"r²SCAN": "+2", "HSE06": "+2", "DD-PBE0": "+2", "HISS": "+2", "HSE06, relaxed": "+2"}, "those_methods_agree_on_it": true, "levels_with_every_charge_at_the_chosen_site_eV": {"(+2/0)": {"r²SCAN": 0.63, "HSE06": 0.4, "DD-PBE0": 0.06, "HISS": 0.15, "HSE06, relaxed": 0.36}}, "notes": ["At charge +2, the film doesn't go back once the defect is undone, but in r²SCAN stays 0.24 eV over where it began.", "At charge 0, in r²SCAN, the highest filled level lies over the conduction edge or within 0.3 eV of it, so in a larger cell the band may take its electrons.", "At charge 0, r²SCAN's search found a way under 0.2 eV high on which it gives electrons to the conduction band."], "note_on_the_runs": "A run of rough relaxations has up to four, with the time of all and the steps of the longest.", "run_times": ["rough r²SCAN relaxations of a search, in our DFT code, 36 runs (160 to 161 atoms): 39 to 705 s each on 8 vCPUs (AMD EPYC, Intel Xeon).", "relaxations with a learned potential, and not DFT, 2 runs (160 atoms): 6 s each on one shared H100.", "r²SCAN relaxation and single point, in our DFT code, 4 runs (160 to 161 atoms): 214 to 294 s each on 8 vCPUs (AMD EPYC).", "single points in HSE06, DD-PBE0, HISS, with the search for lower states, in our DFT code, 4 runs (160 to 161 atoms): 39 to 60 s each on one H200.", "HSE06 relaxation and single point, in our DFT code, 4 runs (160 to 161 atoms): 20 to 33 s each on one H200.", "rough r²SCAN relaxations of a search, in our DFT code (160 atoms): 286 s on 4 vCPUs (AMD EPYC).", "the molecule O₂ in each method, in our DFT code (2 atoms): 48 s on one H200.", "r²SCAN force constants by finite differences, in our DFT code (161 atoms): 239 s on 8 vCPUs (AMD EPYC).", "r²SCAN relaxation and single point, in our DFT code (161 atoms): 12 s on one H200.", "single points in r²SCAN, HSE06, DD-PBE0, HISS, with the search for lower states, in our DFT code (161 atoms): 153 s on one H200.", "single points in HSE06, with the search for lower states, in our DFT code (161 atoms): 38 s on one H200."]}